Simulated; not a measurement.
{"formula": "CeFe9Si4", "space_group": "I4/mcm", "property": "relaxed structure and formation energy", "method": {"name": "r²SCAN", "program": "dft", "known_error": "On magnetic metals in our tests, it missed measured formation enthalpies by 0.08 eV per atom and volumes by 2% on average."}, "notes": ["A learned potential took the relaxation's first steps, and DFT finished it. No distortion of lower symmetry was looked for, except any that an order of spins or orbitals brings, so the crystal may be unstable against one.", "The hull is built from a list of measured and predicted phases of these elements, in the same method. Most of those were relaxed by a learned potential and then loosely by DFT, which in a few left the potential's cell as it was.", "In our tests the cohesive energies of 22 transition metals missed by 0.4 eV per atom on average, and a compound carries its elements' errors in proportion.", "The states at the Fermi level are averaged over about 0.1 eV.", "A label such as Fe1 counts that element's sites, in the structure's order.", "The formation energy is relative to fcc Ce, ferromagnetic bcc Fe and diamond Si.", "Our list of phases has no other structure of this formula, so none was compared.", "r²SCAN leaves the 4f electron of trivalent Ce at the Fermi level, which can make an insulator a metal. A partly filled 4f shell has several states in r²SCAN, and a calculation can end in one that is up to 0.1 eV per atom above the lowest. r²SCAN puts the magnetic metals Cr, Fe and Co too low in energy beside many of their compounds, so one that has been made can seem unstable, most of all where that element is among its competing phases. In our tests, the formation energies of CoSb, Co₂P, Zr₂Co, HfCo₂, FeGe, FeSi and Cr₃Si lay about 0.1 to 0.2 eV per atom above measured ones, but those of Pt's alloys with Cr or Fe (CrPt₃, FePt, FePt₃ and Fe₃Pt) lay about as far below.", "r²SCAN can give a metal moments that are too large, or that the real one lacks, and can choose the wrong order.", "The moment on Ce is the spin alone, without the orbital moment, which opposes the spin and is usually larger."], "values": {"formation_energy_eV_per_atom": -0.29, "energy_above_hull_meV_per_atom": 19, "cohesive_energy_eV_per_atom": 4.91, "band_gap_eV": 0.0, "states_at_fermi_level_per_eV_per_atom": 0.76, "unenhanced_sommerfeld_coefficient_mJ_per_K2_per_mol_of_atoms": 1.8, "density_g_per_cm3": 6.77, "volume_Å3_per_atom": 13.23, "magnetic_order": "ferrimagnetic", "kind_of_order_is_decided_in_this_method": true, "net_moment_μB_per_formula_unit": 20.17, "dimensions_of_bonding": 3, "is_polar": false, "nearest_neighbours_Å": {"Fe–Fe": 2.39, "Fe–Si": 2.43, "Ce–Si": 3.3}, "neighbours": {"Ce": "8 Si at 3.30 Å and 16 Fe (8 at 3.32 and 8 at 3.35 Å)", "Fe1": "8 Fe (4 at 2.44 and 4 at 2.45 Å) and 4 Si at 2.46 Å [icosahedron]", "Fe2": "6 Fe at 2.39 to 2.67 Å, 4 Si (2 at 2.49 and 2 at 2.57 Å) and 2 Ce at 3.35 Å", "Fe3": "4 Si (1 at 2.43, 1 at 2.44 and 2 at 2.50 Å), 6 Fe at 2.44 to 2.61 Å and 2 Ce at 3.32 Å", "Si": "9 Fe at 2.43 to 2.57 Å, 1 Si at 2.78 Å and 2 Ce at 3.30 Å"}, "lowest_mixture_of_other_formulas": [{"formula": "Fe3Si", "space_group": "Pm-3n", "share_of_atoms": 0.49, "formation_energy_eV_per_atom": -0.217, "structure_is_from": "our own calculations"}, {"formula": "CeFe2Si2", "space_group": "I4/mmm", "share_of_atoms": 0.357, "formation_energy_eV_per_atom": -0.51, "structure_is_from": "our own calculations"}, {"formula": "Fe13Si2", "space_group": "C2/m", "share_of_atoms": 0.153, "formation_energy_eV_per_atom": -0.133, "structure_is_by_analogy": true}], "energy_above_that_mixture_meV_per_atom": 19}, "measured": ["The measured net moment is 5.7 μB per formula unit, with an Fe₃Si impurity's share subtracted, at 10 K, by magnetometry in 7 T (Koželj et al., Inorganic Chemistry, 2023).", "The measured Debye temperature is 406 K, from the low-temperature heat capacity, on a sample with Fe₃Si inclusions (Koželj et al., Inorganic Chemistry, 2023).", "A measured moment includes the orbital part, which a calculation without spin–orbit coupling leaves out.", "Measured: band gap 0 eV (metallic, no gap).", "Measured: net moment 0.407 μB/atom (with an Fe₃Si impurity's share subtracted, at 10 K, by magnetometry in 7 T).", "Measured: saturation moment per atom 0.4071 μB (tetragonal, ordered NaZn13-derived, 10 K, SQUID magnetometry at 7 T)."], "structure": {"cell": {"a": 8.008, "c": 11.554}, "sites": [["Ce", "4a", 0, 0, 0.25], ["Fe", "4d", 0, 0.5, 0], ["Fe", "16k", 0.0634, 0.2011, 0], ["Fe", "16l", 0.1152, 0.6152, 0.3216], ["Si", "16l", 0.1788, 0.6788, 0.1203]], "relaxed_in": "r²SCAN", "before_relaxation": {"source": "a calculated one from the Materials Project", "space_group": "I4/mcm", "cell": {"a": 7.792, "c": 11.542}, "sites": [["Ce", "4a", 0, 0, 0.25], ["Fe", "4d", 0, 0.5, 0], ["Fe", "16k", 0.0667, 0.2007, 0], ["Fe", "16l", 0.124, 0.624, 0.3211], ["Si", "16l", 0.1714, 0.6714, 0.121]]}}, "notes_on_the_results": {"notes": ["The Fe₃Si in the mixture lies 15 meV per atom below a measured form, which is in space group Fm-3m (COD 9015475).", "The relaxed crystal is itself among the listed phases, one from the Materials Project, and the Materials Project or the COD lists a sample in its space group."]}, "run_times": {"relaxation_and_ground_state": ["The learned potential PET-OMat, first guess at the structure, which DFT may not use (28 atoms): 11 s on 4 vCPUs (AMD EPYC).", "r²SCAN single point, 29 runs (28 atoms): from 55 s (3×3×3 k-mesh, spin-polarised) to 42 min (5×5×5 k-mesh, spin-polarised, light settings) on 4 vCPUs, summing to 4.9 h.", "r²SCAN single point, 33 runs (spin-polarised, light settings): from 81 s to 24 min (both of those: 28 atoms, 5×5×5 k-mesh) on 16 vCPUs, summing to 3.8 h.", "r²SCAN single point, 11 runs (spin-polarised): from 14 s to 5.4 min (both of those: 28 atoms, 5×5×5 k-mesh, light settings) on one H100 GPU, summing to 16 min.", "r²SCAN single point, 15 runs (28 atoms, 5×5×5 k-mesh, spin-polarised, light settings): 4.5 to 31 min each on 32 vCPUs, summing to 2.9 h.", "r²SCAN relaxation, 5 runs (spin-polarised): from 5.2 min (28 atoms, 5×5×5 k-mesh, 9 steps) to 15 min (28 atoms, 5×5×5 k-mesh, 10 steps) on 16 vCPUs, summing to 50 min.", "r²SCAN single point, with its SCF unconverged, 3 runs (28 atoms, 5×5×5 k-mesh, spin-polarised, light settings): 15 to 50 min each on 4 vCPUs, summing to 85 min.", "r²SCAN single point, with its SCF unconverged, 4 runs (28 atoms, 5×5×5 k-mesh, spin-polarised, light settings): 7.2 to 20 min each on 16 vCPUs, summing to 56 min.", "r²SCAN single point with band energies (28 atoms, 6×6×6 k-mesh, bands at 59 k-points, spin-polarised): 14 s on one H100 GPU.", "Together these used 207 vCPU-hours and 16 min of an H100."]}}